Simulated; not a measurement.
{"series": "A molecule breaks one of a surface atom's bonds (the proton's relay: none; the surface: α-cristobalite SiO₂(101) with 4.9 single silanols per nm²; the site: 1; the bond: to *O (a back bond); the atom's end groups: F; the atom's bonds to the solid: 3; the atom's replaced neighbours: 1 CH₂)", "what_changes": "the etchant", "about": "These values are gathered from the members' own records, and the series may have further members that aren't given here. A pair of members is compared in the methods that have both. The methods disagree on it if two put it in opposite orders, each by more than any stated margin, and it's otherwise too close to tell if one is within that margin. Signs are counted likewise. A percentage is null where the mean size is within the margin. Agreement between methods doesn't show that they're right.", "quantities": [{"quantity": "the barrier from the lowest earlier minimum on the surface to the saddle, in eV", "methods_and_checks": ["Plane-wave PAW DFT on slabs in VASP 6.6.1, with no zero-point terms. A learned potential proposed the structures, r²SCAN+rVV10 converged them, and any other method is a single point on those. Where 17 saddles from the same search were set against experiments, mostly for small molecules on silicon and metals, r²SCAN+rVV10's energy from the gas was off by 0.38 eV on average (70% of their mean size), and too low in 16. Against seven measured activation energies of eliminations from silanes, halodisilanes and germanes in the gas, r²SCAN+rVV10 with zero-point terms was off by 0.18 eV on average (8%), and missed our mark on the changes between like reactions (0.28 eV off, or about 100% of their mean size). On those molecules ωB97M-V (7%) and CCSD(T) (5%) met our marks. The highest step of one atom's removal didn't predict the measured activation energies of eight whole etches of Si and SiO₂, and missed our mark. Three of those, all by halogens or their atoms, had a stage for which no path to a stable product was found, and the other five were off by 0.8 eV on average (about 80%). These checks, and any counts of repeated searches, are from calculations in our DFT code, another code. The quickest 26 of 28 steps that were searched afresh in both codes had the same sort of outcome, though in one a search found only a part of the path. Their r²SCAN+rVV10 barriers and other energies differed by a mean 0.018 eV (under 2%), and by at most 0.05 eV but for two reaction energies (0.13 and 0.28 eV), whose searches probably found different products. The other 2 weren't compared. RPBE has no dispersion term, so can put a state that dispersion binds, as it does a large adsorbed molecule, far too high. The methods' agreement is therefore also counted without it. A value “on a cluster” is a hybrid's on the slab, corrected to the named method on a cluster that is cut from it, and so isn't independent of that hybrid's."], "members": [{"member": "CH₃F", "note": "Its own record lists a doubt.", "r²SCAN+rVV10": 3.32, "CCSD(T) on a cluster": 3.65, "HSE06-D3(BJ)": 3.62, "rev-vdW-DF2": 3.2, "RPBE": 3.69, "ωB97M-V on a cluster": 3.5}, {"member": "HCl", "r²SCAN+rVV10": 1.62, "HSE06-D3(BJ)": 1.63, "rev-vdW-DF2": 1.53, "RPBE": 1.66}, {"member": "HF", "r²SCAN+rVV10": 1.64, "CCSD(T) on a cluster": 1.82, "HSE06-D3(BJ)": 1.72, "rev-vdW-DF2": 1.58, "RPBE": 1.68, "ωB97M-V on a cluster": 1.72}, {"member": "H₂O", "note": "Its own record lists a doubt.", "r²SCAN+rVV10": 1.71, "CCSD(T) on a cluster": 1.9, "HSE06-D3(BJ)": 1.76, "rev-vdW-DF2": 1.63, "RPBE": 1.87, "ωB97M-V on a cluster": 1.78}], "agreement": {"margin": 0.03, "all methods but CCSD(T) on a cluster and RPBE and ωB97M-V on a cluster": {"on_each_member's_sign": {"agree": 4, "disagree": 0}, "on_each_pair's_order": {"agree": 5, "disagree": 0, "too_close_to_tell": 1}}, "all methods": {"on_each_member's_sign": {"agree": 4, "disagree": 0}, "on_each_pair's_order": {"agree": 5, "disagree": 0, "too_close_to_tell": 1}}, "HSE06-D3(BJ) against r²SCAN+rVV10": {"on_each_member's_sign": {"agree": 4, "disagree": 0}, "on_each_pair's_order": {"agree": 5, "disagree": 0, "too_close_to_tell": 1}, "mean_difference": 0.11, "mean_absolute_difference_as_percent_of_the_mean_size": 5.3, "mean_absolute_difference_in_changes_between_members_as_percent_of_their_mean_size": 17.4}, "rev-vdW-DF2 against r²SCAN+rVV10": {"on_each_member's_sign": {"agree": 4, "disagree": 0}, "on_each_pair's_order": {"agree": 5, "disagree": 0, "too_close_to_tell": 1}, "mean_difference": -0.0875, "mean_absolute_difference_as_percent_of_the_mean_size": 4.2, "mean_absolute_difference_in_changes_between_members_as_percent_of_their_mean_size": 3.7}, "RPBE against r²SCAN+rVV10": {"on_each_member's_sign": {"agree": 4, "disagree": 0}, "on_each_pair's_order": {"agree": 5, "disagree": 0, "too_close_to_tell": 1}, "mean_difference": 0.153, "mean_absolute_difference_as_percent_of_the_mean_size": 7.4, "mean_absolute_difference_in_changes_between_members_as_percent_of_their_mean_size": 21.5}, "CCSD(T) on a cluster against r²SCAN+rVV10": {"on_each_member's_sign": {"agree": 3, "disagree": 0}, "on_each_pair's_order": {"agree": 3, "disagree": 0}, "mean_difference": 0.233, "mean_absolute_difference_as_percent_of_the_mean_size": 10.5, "mean_absolute_difference_in_changes_between_members_as_percent_of_their_mean_size": 8.9}, "ωB97M-V on a cluster against r²SCAN+rVV10": {"on_each_member's_sign": {"agree": 3, "disagree": 0}, "on_each_pair's_order": {"agree": 3, "disagree": 0}, "mean_difference": 0.11, "mean_absolute_difference_as_percent_of_the_mean_size": 4.9, "mean_absolute_difference_in_changes_between_members_as_percent_of_their_mean_size": 6.5}}}, {"quantity": "the largest rise on the whole way from the reactants to the products, any desorption included, in eV", "methods_and_checks": ["Plane-wave PAW DFT on slabs in VASP 6.6.1, with no zero-point terms. A learned potential proposed the structures, r²SCAN+rVV10 converged them, and any other method is a single point on those. Where 17 saddles from the same search were set against experiments, mostly for small molecules on silicon and metals, r²SCAN+rVV10's energy from the gas was off by 0.38 eV on average (70% of their mean size), and too low in 16. Against seven measured activation energies of eliminations from silanes, halodisilanes and germanes in the gas, r²SCAN+rVV10 with zero-point terms was off by 0.18 eV on average (8%), and missed our mark on the changes between like reactions (0.28 eV off, or about 100% of their mean size). On those molecules ωB97M-V (7%) and CCSD(T) (5%) met our marks. The highest step of one atom's removal didn't predict the measured activation energies of eight whole etches of Si and SiO₂, and missed our mark. Three of those, all by halogens or their atoms, had a stage for which no path to a stable product was found, and the other five were off by 0.8 eV on average (about 80%). These checks, and any counts of repeated searches, are from calculations in our DFT code, another code. The quickest 26 of 28 steps that were searched afresh in both codes had the same sort of outcome, though in one a search found only a part of the path. Their r²SCAN+rVV10 barriers and other energies differed by a mean 0.018 eV (under 2%), and by at most 0.05 eV but for two reaction energies (0.13 and 0.28 eV), whose searches probably found different products. The other 2 weren't compared. RPBE has no dispersion term, so can put a state that dispersion binds, as it does a large adsorbed molecule, far too high. The methods' agreement is therefore also counted without it. A value “on a cluster” is a hybrid's on the slab, corrected to the named method on a cluster that is cut from it, and so isn't independent of that hybrid's."], "members": [{"member": "CH₃F", "note": "Its own record lists a doubt.", "r²SCAN+rVV10": 3.32, "CCSD(T) on a cluster": 3.65, "HSE06-D3(BJ)": 3.62, "rev-vdW-DF2": 3.2, "RPBE": 3.69, "ωB97M-V on a cluster": 3.5}, {"member": "HCl", "r²SCAN+rVV10": 1.62, "HSE06-D3(BJ)": 1.63, "rev-vdW-DF2": 1.53, "RPBE": 1.66}, {"member": "HF", "r²SCAN+rVV10": 1.64, "CCSD(T) on a cluster": 1.82, "HSE06-D3(BJ)": 1.72, "rev-vdW-DF2": 1.58, "RPBE": 1.68, "ωB97M-V on a cluster": 1.72}, {"member": "H₂O", "note": "Its own record lists a doubt.", "r²SCAN+rVV10": 1.71, "CCSD(T) on a cluster": 1.9, "HSE06-D3(BJ)": 1.76, "rev-vdW-DF2": 1.63, "RPBE": 1.87, "ωB97M-V on a cluster": 1.78}], "agreement": {"margin": 0.03, "all methods but CCSD(T) on a cluster and RPBE and ωB97M-V on a cluster": {"on_each_member's_sign": {"agree": 4, "disagree": 0}, "on_each_pair's_order": {"agree": 5, "disagree": 0, "too_close_to_tell": 1}}, "all methods": {"on_each_member's_sign": {"agree": 4, "disagree": 0}, "on_each_pair's_order": {"agree": 5, "disagree": 0, "too_close_to_tell": 1}}, "HSE06-D3(BJ) against r²SCAN+rVV10": {"on_each_member's_sign": {"agree": 4, "disagree": 0}, "on_each_pair's_order": {"agree": 5, "disagree": 0, "too_close_to_tell": 1}, "mean_difference": 0.11, "mean_absolute_difference_as_percent_of_the_mean_size": 5.3, "mean_absolute_difference_in_changes_between_members_as_percent_of_their_mean_size": 17.4}, "rev-vdW-DF2 against r²SCAN+rVV10": {"on_each_member's_sign": {"agree": 4, "disagree": 0}, "on_each_pair's_order": {"agree": 5, "disagree": 0, "too_close_to_tell": 1}, "mean_difference": -0.0875, "mean_absolute_difference_as_percent_of_the_mean_size": 4.2, "mean_absolute_difference_in_changes_between_members_as_percent_of_their_mean_size": 3.7}, "RPBE against r²SCAN+rVV10": {"on_each_member's_sign": {"agree": 4, "disagree": 0}, "on_each_pair's_order": {"agree": 5, "disagree": 0, "too_close_to_tell": 1}, "mean_difference": 0.153, "mean_absolute_difference_as_percent_of_the_mean_size": 7.4, "mean_absolute_difference_in_changes_between_members_as_percent_of_their_mean_size": 21.5}, "CCSD(T) on a cluster against r²SCAN+rVV10": {"on_each_member's_sign": {"agree": 3, "disagree": 0}, "on_each_pair's_order": {"agree": 3, "disagree": 0}, "mean_difference": 0.233, "mean_absolute_difference_as_percent_of_the_mean_size": 10.5, "mean_absolute_difference_in_changes_between_members_as_percent_of_their_mean_size": 8.9}, "ωB97M-V on a cluster against r²SCAN+rVV10": {"on_each_member's_sign": {"agree": 3, "disagree": 0}, "on_each_pair's_order": {"agree": 3, "disagree": 0}, "mean_difference": 0.11, "mean_absolute_difference_as_percent_of_the_mean_size": 4.9, "mean_absolute_difference_in_changes_between_members_as_percent_of_their_mean_size": 6.5}}}, {"quantity": "the saddle's energy from the gas, in eV", "methods_and_checks": ["Plane-wave PAW DFT on slabs in VASP 6.6.1, with no zero-point terms. A learned potential proposed the structures, r²SCAN+rVV10 converged them, and any other method is a single point on those. Where 17 saddles from the same search were set against experiments, mostly for small molecules on silicon and metals, r²SCAN+rVV10's energy from the gas was off by 0.38 eV on average (70% of their mean size), and too low in 16. Against seven measured activation energies of eliminations from silanes, halodisilanes and germanes in the gas, r²SCAN+rVV10 with zero-point terms was off by 0.18 eV on average (8%), and missed our mark on the changes between like reactions (0.28 eV off, or about 100% of their mean size). On those molecules ωB97M-V (7%) and CCSD(T) (5%) met our marks. The highest step of one atom's removal didn't predict the measured activation energies of eight whole etches of Si and SiO₂, and missed our mark. Three of those, all by halogens or their atoms, had a stage for which no path to a stable product was found, and the other five were off by 0.8 eV on average (about 80%). These checks, and any counts of repeated searches, are from calculations in our DFT code, another code. The quickest 26 of 28 steps that were searched afresh in both codes had the same sort of outcome, though in one a search found only a part of the path. Their r²SCAN+rVV10 barriers and other energies differed by a mean 0.018 eV (under 2%), and by at most 0.05 eV but for two reaction energies (0.13 and 0.28 eV), whose searches probably found different products. The other 2 weren't compared. RPBE has no dispersion term, so can put a state that dispersion binds, as it does a large adsorbed molecule, far too high. The methods' agreement is therefore also counted without it. A value “on a cluster” is a hybrid's on the slab, corrected to the named method on a cluster that is cut from it, and so isn't independent of that hybrid's."], "members": [{"member": "CH₃F", "note": "Its own record lists a doubt.", "r²SCAN+rVV10": 2.88, "CCSD(T) on a cluster": 3.25, "HSE06-D3(BJ)": 3.22, "rev-vdW-DF2": 2.8, "RPBE": 3.63, "ωB97M-V on a cluster": 3.11}, {"member": "HCl", "r²SCAN+rVV10": 1.13, "CCSD(T) on a cluster": 1.33, "HSE06-D3(BJ)": 1.15, "rev-vdW-DF2": 1.07, "RPBE": 1.51, "ωB97M-V on a cluster": 1.18}, {"member": "HF", "r²SCAN+rVV10": 0.91, "CCSD(T) on a cluster": 1.15, "HSE06-D3(BJ)": 1.03, "rev-vdW-DF2": 0.91, "RPBE": 1.26, "ωB97M-V on a cluster": 1.02}, {"member": "H₂O", "note": "Its own record lists a doubt.", "r²SCAN+rVV10": 1.04, "CCSD(T) on a cluster": 1.29, "HSE06-D3(BJ)": 1.14, "rev-vdW-DF2": 1.01, "RPBE": 1.53, "ωB97M-V on a cluster": 1.16}], "agreement": {"margin": 0.03, "all methods but CCSD(T) on a cluster and RPBE and ωB97M-V on a cluster": {"on_each_member's_sign": {"agree": 4, "disagree": 0}, "on_each_pair's_order": {"agree": 5, "disagree": 0, "too_close_to_tell": 1}}, "all methods": {"on_each_member's_sign": {"agree": 4, "disagree": 0}, "on_each_pair's_order": {"agree": 5, "disagree": 0, "too_close_to_tell": 1}}, "HSE06-D3(BJ) against r²SCAN+rVV10": {"on_each_member's_sign": {"agree": 4, "disagree": 0}, "on_each_pair's_order": {"agree": 5, "disagree": 0, "too_close_to_tell": 1}, "mean_difference": 0.145, "mean_absolute_difference_as_percent_of_the_mean_size": 9.7, "mean_absolute_difference_in_changes_between_members_as_percent_of_their_mean_size": 16.3}, "rev-vdW-DF2 against r²SCAN+rVV10": {"on_each_member's_sign": {"agree": 4, "disagree": 0}, "on_each_pair's_order": {"agree": 6, "disagree": 0}, "mean_difference": -0.0425, "mean_absolute_difference_as_percent_of_the_mean_size": 2.9, "mean_absolute_difference_in_changes_between_members_as_percent_of_their_mean_size": 4.5}, "CCSD(T) on a cluster against r²SCAN+rVV10": {"on_each_member's_sign": {"agree": 4, "disagree": 0}, "on_each_pair's_order": {"agree": 6, "disagree": 0}, "mean_difference": 0.265, "mean_absolute_difference_as_percent_of_the_mean_size": 17.8, "mean_absolute_difference_in_changes_between_members_as_percent_of_their_mean_size": 8.7}, "RPBE against r²SCAN+rVV10": {"on_each_member's_sign": {"agree": 4, "disagree": 0}, "on_each_pair's_order": {"agree": 5, "disagree": 0, "too_close_to_tell": 1}, "mean_difference": 0.493, "mean_absolute_difference_as_percent_of_the_mean_size": 33.1, "mean_absolute_difference_in_changes_between_members_as_percent_of_their_mean_size": 21.8}, "ωB97M-V on a cluster against r²SCAN+rVV10": {"on_each_member's_sign": {"agree": 4, "disagree": 0}, "on_each_pair's_order": {"agree": 5, "disagree": 0, "too_close_to_tell": 1}, "mean_difference": 0.127, "mean_absolute_difference_as_percent_of_the_mean_size": 8.6, "mean_absolute_difference_in_changes_between_members_as_percent_of_their_mean_size": 9.2}}}, {"quantity": "the adsorption energy, in eV", "methods_and_checks": ["Plane-wave PAW DFT on slabs in VASP 6.6.1, with no zero-point terms. A learned potential proposed the structures, r²SCAN+rVV10 converged them, and any other method is a single point on those. Where 17 saddles from the same search were set against experiments, mostly for small molecules on silicon and metals, r²SCAN+rVV10's energy from the gas was off by 0.38 eV on average (70% of their mean size), and too low in 16. Against seven measured activation energies of eliminations from silanes, halodisilanes and germanes in the gas, r²SCAN+rVV10 with zero-point terms was off by 0.18 eV on average (8%), and missed our mark on the changes between like reactions (0.28 eV off, or about 100% of their mean size). On those molecules ωB97M-V (7%) and CCSD(T) (5%) met our marks. The highest step of one atom's removal didn't predict the measured activation energies of eight whole etches of Si and SiO₂, and missed our mark. Three of those, all by halogens or their atoms, had a stage for which no path to a stable product was found, and the other five were off by 0.8 eV on average (about 80%). These checks, and any counts of repeated searches, are from calculations in our DFT code, another code. The quickest 26 of 28 steps that were searched afresh in both codes had the same sort of outcome, though in one a search found only a part of the path. Their r²SCAN+rVV10 barriers and other energies differed by a mean 0.018 eV (under 2%), and by at most 0.05 eV but for two reaction energies (0.13 and 0.28 eV), whose searches probably found different products. The other 2 weren't compared. RPBE has no dispersion term, so can put a state that dispersion binds, as it does a large adsorbed molecule, far too high. The methods' agreement is therefore also counted without it. A value “on a cluster” is a hybrid's on the slab, corrected to the named method on a cluster that is cut from it, and so isn't independent of that hybrid's."], "members": [{"member": "CH₃F", "note": "Its own record lists a doubt.", "r²SCAN+rVV10": -0.44, "CCSD(T) on a cluster": -0.4, "HSE06-D3(BJ)": -0.4, "rev-vdW-DF2": -0.4, "RPBE": -0.06, "ωB97M-V on a cluster": -0.4}, {"member": "HCl", "r²SCAN+rVV10": -0.49, "HSE06-D3(BJ)": -0.48, "rev-vdW-DF2": -0.46, "RPBE": -0.15}, {"member": "HF", "r²SCAN+rVV10": -0.73, "CCSD(T) on a cluster": -0.68, "HSE06-D3(BJ)": -0.69, "rev-vdW-DF2": -0.66, "RPBE": -0.42, "ωB97M-V on a cluster": -0.69}, {"member": "H₂O", "note": "Its own record lists a doubt.", "r²SCAN+rVV10": -0.67, "CCSD(T) on a cluster": -0.61, "HSE06-D3(BJ)": -0.62, "rev-vdW-DF2": -0.61, "RPBE": -0.34, "ωB97M-V on a cluster": -0.62}], "agreement": {"margin": 0.03, "all methods but CCSD(T) on a cluster and RPBE and ωB97M-V on a cluster": {"on_each_member's_sign": {"agree": 4, "disagree": 0}, "on_each_pair's_order": {"agree": 6, "disagree": 0}}, "all methods": {"on_each_member's_sign": {"agree": 4, "disagree": 0}, "on_each_pair's_order": {"agree": 6, "disagree": 0}}, "HSE06-D3(BJ) against r²SCAN+rVV10": {"on_each_member's_sign": {"agree": 4, "disagree": 0}, "on_each_pair's_order": {"agree": 6, "disagree": 0}, "mean_difference": 0.035, "mean_absolute_difference_as_percent_of_the_mean_size": 6.0, "mean_absolute_difference_in_changes_between_members_as_percent_of_their_mean_size": 11.4}, "rev-vdW-DF2 against r²SCAN+rVV10": {"on_each_member's_sign": {"agree": 4, "disagree": 0}, "on_each_pair's_order": {"agree": 6, "disagree": 0}, "mean_difference": 0.05, "mean_absolute_difference_as_percent_of_the_mean_size": 8.6, "mean_absolute_difference_in_changes_between_members_as_percent_of_their_mean_size": 13.3}, "RPBE against r²SCAN+rVV10": {"on_each_member's_sign": {"agree": 4, "disagree": 0}, "on_each_pair's_order": {"agree": 6, "disagree": 0}, "mean_difference": 0.34, "mean_absolute_difference_as_percent_of_the_mean_size": 58.4, "mean_absolute_difference_in_changes_between_members_as_percent_of_their_mean_size": 21.0}, "CCSD(T) on a cluster against r²SCAN+rVV10": {"on_each_member's_sign": {"agree": 3, "disagree": 0}, "on_each_pair's_order": {"agree": 3, "disagree": 0}, "mean_difference": 0.05, "mean_absolute_difference_as_percent_of_the_mean_size": 8.2, "mean_absolute_difference_in_changes_between_members_as_percent_of_their_mean_size": 6.9}, "ωB97M-V on a cluster against r²SCAN+rVV10": {"on_each_member's_sign": {"agree": 3, "disagree": 0}, "on_each_pair's_order": {"agree": 3, "disagree": 0}, "mean_difference": 0.0433, "mean_absolute_difference_as_percent_of_the_mean_size": 7.1, "mean_absolute_difference_in_changes_between_members_as_percent_of_their_mean_size": 3.4}}}, {"quantity": "the reaction energy, in eV"}]}